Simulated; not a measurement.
{"formula": "Cs3SbSe4", "space_group": "Pnma", "property": "spin–orbit splittings at the band edges", "method": {"name": "r²SCAN with spin–orbit coupling", "program": "dft", "known_error": "In our tests on 11 semiconductors with no atom heavier than tellurium, r²SCAN's split-off energies were typically 5% under the measured ones (in Carrier and Wei, arXiv:cond-mat/0403409), while its gaps are usually too narrow, and its spin splittings have had only one test against measurement (Sakano et al., arXiv:1205.3005)."}, "notes": ["The bands, and so the gap, were made self-consistent with spin–orbit coupling, with no atom moved.", "The crystal has an inversion, which with time reversal keeps every level twofold, so no band's spins are split.", "The remaining notes are on the crystal's structure and ground state.", "The gap in r²SCAN+rVV10 is typically 20 to 30% too narrow, by our tests."], "caution": "The crystal's structure or ground state is in some doubt; see the notes after the results.", "values": {"r²SCAN_gap_without_the_coupling_eV": 1.96, "r²SCAN_gap_with_the_coupling_eV": 1.94, "valence_top_at": "Γ", "conduction_bottom_at": "Γ", "valence_spin_splitting_meV": 0, "valence_spin_splitting_coefficient_α_eV_Å": 0, "conduction_spin_splitting_meV": 0, "conduction_spin_splitting_coefficient_α_eV_Å": 0}, "structure": {"cell": {"a": 10.166, "b": 11.937, "c": 10.385}, "sites": [["Cs", "4c", 0.1475, 0.25, 0.0932], ["Cs", "8d", 0.0482, 0.5408, 0.303], ["Sb", "4c", 0.2266, 0.25, 0.5245], ["Se", "4c", 0.0041, 0.25, 0.4223], ["Se", "4c", 0.1979, 0.25, 0.7617], ["Se", "8d", 0.1541, 0.5769, 0.9628]], "relaxed_in": "r²SCAN+rVV10", "starting_structure": "a calculated one from the Materials Project"}, "ground_state": {"method": "r²SCAN+rVV10", "program": "dft", "energy_above_hull_meV_per_atom": 0, "magnetic_order": "none"}, "notes_on_the_results": {"notes": ["Without the coupling, neither edge is a threefold level that lies clear of the other bands, so no split-off energy is given.", "The remaining notes are on the crystal's structure and ground state.", "Learned potentials relaxed some other structures of this formula and put them higher, and DFT didn't calculate them, so one may still be lower."]}, "run_times": {"this_property": ["r²SCAN single point (32 atoms, 8 k-points): 27 s on 4 vCPUs (AMD EPYC).", "r²SCAN single point (32 atoms, 36 k-points): 17 s on 16 vCPUs (AMD EPYC).", "r²SCAN single point with band energies, 2 runs (32 atoms, 8 k-points): 13 s (bands at 4 k-points) and 46 s (bands at 46 k-points) on 16 vCPUs (AMD EPYC).", "r²SCAN+SOC single point with band energies (32 atoms, 8 k-points, with a search for the band edges over many further k-points): 65 s on 16 vCPUs (AMD EPYC).", "Together these used 39 vCPU-minutes."]}}